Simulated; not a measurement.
{"formula": "Ag2Bi2Al2S3Cl8", "space_group": "P-62c", "property": "surface energy and band edges", "of": {"face": "(1 0 -1 2)", "termination": "Cl, with Cl (out of BiCl) at 0.16 Å, Cl at 0.90 Å, half a plane of Ag2Al2 at 1.02 Å, S at 1.29 Å, Cl at 1.42 Å, Cl at 1.75 Å, Bi (out of BiCl) at 1.96 Å and AgAlS at 2.77 Å beneath it as cut"}, "method": {"name": "r²SCAN+rVV10 on a slab", "program": "dft"}, "notes": ["The cut isn't flat, but goes round some atoms.", "The slab is bare and stoichiometric. A learned potential (PET-OMat) chose its cut and starting positions, from which r²SCAN+rVV10 relaxed it, with its middle held.", "The values leave out spin–orbit coupling.", "The remaining notes are on the crystal's structure and ground state.", "r²SCAN+rVV10 puts Cu's and Ag's filled d levels too high, so such a compound's gap is typically 1 to 2 eV too narrow, and can close.", "With spin–orbit coupling a gap in r²SCAN+rVV10 is usually too narrow, so it needn't be nearer the real one than the gap without."], "caution": "Some of these results are doubtful; see the notes after them.", "structure": {"cell": {"a": 6.892, "c": 22.016}, "sites": [["Ag", "2b", 0, 0, 0.25], ["Ag", "2c", "1/3", "2/3", 0.25], ["Bi", "4f", "1/3", "2/3", 0.6709], ["Al", "4f", "1/3", "2/3", 0.0802], ["S", "6h", 0.3794, 0.0475, 0.25], ["Cl", "4f", "1/3", "2/3", 0.5157], ["Cl", "12i", 0.099, 0.7592, 0.1165]], "relaxed_in": "r²SCAN+rVV10", "starting_structure": "a calculated one from the Materials Project", "slab": {"atoms": 136, "thickness_A": 21.0, "surface_cell": {"a": 6.89, "b": 25.04, "gamma": 90.0}}}, "values": {"surface_energy_J_per_m2": null, "ionisation_energy_eV": null, "electron_affinity_eV": null}, "ground_state": {"method": "r²SCAN+rVV10", "program": "dft", "energy_above_hull_meV_per_atom": 6, "magnetic_order": "none"}, "notes_on_the_results": {"notes": ["More than 3.5 Å below the face, neighbouring atoms move 0.7 Å against each other as the slab relaxes, so it may no longer be a piece of this crystal. So its figures are unreliable, and none is given as a value.", "The cut breaks 2.3 Ag–S (2.47 to 2.48 Å) bonds per nm², besides 2.3 Bi–Cl (3.19 Å) contacts, for the two new faces together.", "The remaining notes are on the crystal's structure and ground state.", "The ground state's band edges weren't searched for again with spin–orbit coupling, so its gap with that may be too wide."], "on_the_method": {"known_error": "None applies, since it gives no value."}}, "run_times": {"this_property": ["The learned potential PET-OMat, first guess at the structure, which DFT may not use (34 atoms): 8 s on 4 vCPUs (Intel Xeon).", "The learned potential PET-OMat, screening and relaxations of candidate slabs, 4 runs: from 3.6 min (at most 128 atoms, 1 face) to 18 min (at most 200 atoms, 9 faces) on 16 vCPUs (AMD EPYC), summing to 35 min.", "r²SCAN+rVV10 relaxation in a fixed cell, 7 runs (cell with vacuum): from 15 s (34 atoms, 9 k-points, 6 steps) to 3.9 min (136 atoms, 3 k-points, 11 steps) on 16 vCPUs, summing to 15 min.", "r²SCAN+rVV10 single point, 5 runs (34 atoms): from 14 s (4 k-points, cell with vacuum) to 52 s (15 k-points) on 4 vCPUs (Intel Xeon), summing to 3.0 min.", "r²SCAN+rVV10 single point, 6 runs (cell with vacuum): from 22 s (68 atoms, 9 k-points) to 52 s (136 atoms, 3 k-points) on 16 vCPUs (AMD EPYC), summing to 3.6 min.", "r²SCAN+rVV10 single point with band energies, 3 runs (cell with vacuum): from 97 s (68 atoms, 9 k-points, bands at 7 k-points) to 5.3 min (136 atoms, 3 k-points, bands at 10 k-points) on 16 vCPUs, summing to 11 min.", "r²SCAN+rVV10 single point with band energies, 2 runs (34 atoms, bands at 1 k-point): 23 s (9 k-points) and 26 s (16 k-points) on 4 vCPUs (Intel Xeon).", "HSE06 single point with band energies (34 atoms, 16 k-points, bands at 2 k-points): 88 s on 32 vCPUs (Intel Xeon).", "HSE06 single point (34 atoms, 4 k-points, cell with vacuum): 19 s on 16 vCPUs (AMD EPYC).", "Together these used 18 vCPU-hours.", "These runs were for 4 cuts of its faces together."]}}